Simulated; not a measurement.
{"formula": "CaBi2HfO6", "space_group": "R3", "property": "Raman spectrum", "method": {"name": "harmonic modes at Γ, from force constants, Born charges and Raman tensors by perturbation theory in r²SCAN, with Placzek's formula for a powder's areas at 532 nm and 300 K, off resonance", "program": "The DFT code, with our own scripts for the modes, their symmetries and their areas", "known_error": "In our tests on 40 insulators, half of 110 measured Raman lines were met within 1.4%, and nine in ten within 7%; the line of largest area was the one that is measured strongest in 8 of 10 crystals (whose spectra we took from memory), and no efficiency was set against a measured one."}, "notes": ["Strongest means of largest area. Widths aren't calculated, and a narrow line may stand taller.", "Only a few kinds of bond are examined in naming a mode's motion, so it may also stretch others.", "Polar modes are given at their transverse frequencies, with only the Raman area that is scattered within about 15 cm⁻¹ of those. Their longitudinal and oblique waves scatter at other frequencies, and are left out of the lines, the total and the shares.", "The vibrations are calculated without spin–orbit coupling, which can shift them with such heavy atoms.", "Stability away from Γ wasn't calculated.", "The remaining notes are on the crystal's structure and ground state.", "With spin–orbit coupling a gap in r²SCAN is usually too narrow, so it needn't be nearer the real one than the gap without."], "values": {"lines_allowed_by_symmetry": 18, "strongest_line_cm-1": 72, "strongest_line_percent_of_area": 31, "strongest_line_efficiency_1e-9_per_cm_per_sr": 1000, "total_efficiency_1e-9_per_cm_per_sr": 3200, "lines": [{"frequency_cm-1": 72, "symmetry": "E", "area_percent_of_strongest": 100, "kinetic_energy_and_motion": "Bi 79%"}, {"frequency_cm-1": 103, "symmetry": "A", "area_percent_of_strongest": 6, "kinetic_energy_and_motion": "Bi 75%, Hf 22%"}, {"frequency_cm-1": 129, "symmetry": "E", "area_percent_of_strongest": 47, "kinetic_energy_and_motion": "Bi 54%, Hf 29%"}, {"frequency_cm-1": 140, "symmetry": "A", "area_percent_of_strongest": 55, "kinetic_energy_and_motion": "Bi 40%, O 36%, Hf 17%"}, {"frequency_cm-1": 211, "symmetry": "A", "area_percent_of_strongest": 8, "kinetic_energy_and_motion": "O 72%"}, {"frequency_cm-1": 223, "symmetry": "E", "area_percent_of_strongest": 14, "kinetic_energy_and_motion": "O 64%, Hf 22%"}, {"frequency_cm-1": 248, "symmetry": "A", "area_percent_of_strongest": 1, "kinetic_energy_and_motion": "O 53%, Ca 27%"}, {"frequency_cm-1": 249, "symmetry": "E", "area_percent_of_strongest": 2, "kinetic_energy_and_motion": "Ca 48%, O 45%"}, {"frequency_cm-1": 253, "symmetry": "A", "area_percent_of_strongest": 1, "kinetic_energy_and_motion": "Ca 52%, O 42%"}, {"frequency_cm-1": 280, "symmetry": "E", "area_percent_of_strongest": 26, "kinetic_energy_and_motion": "O 71%, Ca 23%"}, {"frequency_cm-1": 311, "symmetry": "A", "area_percent_of_strongest": 16, "kinetic_energy_and_motion": "O 86%"}, {"frequency_cm-1": 322, "symmetry": "E", "area_percent_of_strongest": 11, "kinetic_energy_and_motion": "O 96%"}, {"frequency_cm-1": 379, "symmetry": "E", "area_percent_of_strongest": 4, "kinetic_energy_and_motion": "O 99%"}, {"frequency_cm-1": 459, "symmetry": "E", "area_percent_of_strongest": 3, "kinetic_energy_and_motion": "O 95%; stretches Hf–O"}, {"frequency_cm-1": 460, "symmetry": "A", "area_percent_of_strongest": 3, "kinetic_energy_and_motion": "O 98%"}, {"frequency_cm-1": 496, "symmetry": "E", "area_percent_of_strongest": 12, "kinetic_energy_and_motion": "O 96%; stretches Hf–O"}, {"frequency_cm-1": 531, "symmetry": "A", "area_percent_of_strongest": 8, "kinetic_energy_and_motion": "O 98%"}, {"frequency_cm-1": 658, "symmetry": "A", "area_percent_of_strongest": "<1", "kinetic_energy_and_motion": "O 100%; stretches Hf–O"}], "optical_modes_by_where_symmetry_allows_them": {"Raman and infrared": "9A + 9E"}, "mean_electronic_permittivity": 5.02}, "structure": {"cell": {"a": 5.913, "c": 14.847}, "sites": [["Ca", "3a", 0, 0, 0], ["Bi", "3a", 0, 0, 0.2172], ["Bi", "3a", 0, 0, 0.7148], ["Hf", "3a", 0, 0, 0.5053], ["O", "9b", 0.0123, 0.4195, 0.78], ["O", "9b", 0.0284, 0.7519, 0.6079]], "relaxed_in": "r²SCAN", "starting_structure": "a calculated one from the Alexandria database"}, "ground_state": {"method": "r²SCAN", "program": "dft", "energy_above_hull_meV_per_atom": 54, "magnetic_order": "none"}, "notes_on_the_results": {"notes": ["For the three strongest lines, the sites with at least 15% of the kinetic energy are: Bi2 (52%) and Bi1 (27%) in the E line at 72 cm⁻¹; Bi2 (39%), O1 (24%) and Hf (17%) in the A line at 140 cm⁻¹; Bi1 (41%) and Hf (29%) in the E line at 129 cm⁻¹. An element's sites are numbered in the structure's order.", "The remaining notes are on the crystal's structure and ground state.", "Without spin–orbit coupling, a wide gap in r²SCAN of an oxide of Bi is typically within about 10% of the measured edge of absorption."]}, "run_times": {"this_property": ["r²SCAN DFPT Γ-point phonons, permittivity and Born charges with their ground state (10 atoms, 4×4×4 k-mesh, further k-points of its own for the field's response): 26 s on 16 vCPUs (AMD EPYC).", "r²SCAN DFPT Raman tensors and χ⁽²⁾ with their ground state (10 atoms, 3×3×3 k-mesh, 5×5×5 k-mesh for the density and further k-points of its own for the field's response): 52 s on 16 vCPUs (Intel Xeon).", "Together these used 21 vCPU-minutes."]}}